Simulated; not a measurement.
{"step": "CH3NHCH* → CH3NHC* + H*", "face": "Ru(0001)", "about": "Part of a network of reactions for the thermal atomic layer deposition of Ru on itself. The slab was cut from the crystal at rev-vdW-DF2's lattice (a = 2.711, c = 4.276 Å), and is 6.4 Å thick, with its lowest 50% of atoms held. In rev-vdW-DF2's tests of this slab with Cl, CO and an adatom, a finer k-mesh than the energies' moved an energy of adsorption by up to 0.01 eV (0.5%), a wider cell (where the site was the same) by 0.01 eV (0.6%), and more held layers by 0.07 eV (3.3%), where the percentages are of those energies' mean size.", "method": "Plane-wave PAW DFT in our DFT code. rev-vdW-DF2 made the structures and vibrations, from starts that learned potentials proposed, and r²SCAN+rVV10, optB88-vdW and RPBE are single points on those structures. optB88-vdW is close kin to rev-vdW-DF2, so their agreement shows little, and RPBE has no dispersion, so it binds large fragments too weakly. A star marks what is adsorbed. Each fragment is alone in its cell on a clean face, where a film that grows is crowded and rough. Energies are electronic, with no zero-point energy unless they say so. The slab is Ru64, with its lowest 32 atoms held, in a cell of 1.02 nm² by 25 Å, with a dipole correction. Its k-mesh is 2×2 shifted for structures and 3×3 shifted for energies, which are extrapolated from a Gaussian smearing of 0.2 eV. Each energy had a search for lower electronic states. rev-vdW-DF2's also tested for a magnet, and the other methods have spin only where it found one. Wavenumbers are with the slab held still, so by the reduced mass the stretch of a bond to one of its atoms is too low, by up to about half where that atom is much the lighter. Reactants and products are each at their lowest found, and apart, from runs that aren't among those timed here. Atoms count as bonded within 1.22 times the sum of their covalent radii plus 0.1 Å, and hollows of different stacking aren't told apart.", "search": "The learned potential PET-MAD began 18 scans and 40 guesses with the bonds half made, and refined the lowest, which it also tried at 24 other places. Another learned potential climbed from 32 copies of the lowest tops. DFT tried 2 of the lowest paths, and a lower one may exist. Moves between sites and conformers are taken to be faster than the step. One calculator jumped between all these structures, which is the likely cause of any warning on its trajectory's energy.", "known_errors": ["Against 15 barriers of small molecules on Ru, Rh, Ir and NiAl, derived from measurements (three are those of functionals that match molecular beams, one of them RPBE), the mean absolute error was 0.41 eV (46% of the mean size) in rev-vdW-DF2, 0.50 (55%) in r²SCAN+rVV10, 0.35 (39%) in optB88-vdW and 0.16 (18%) in RPBE. On average rev-vdW-DF2 put the 7 from the gas 0.56 eV (77%) too low, the 5 splittings on the surface 0.29 eV (31%) too low and the 3 recombinations 0.28 eV (22%) too high. In rev-vdW-DF2, 29 differences between them of over 0.2 eV (0.87 on average) were 58% off, and 86% had the right sign. So rev-vdW-DF2 missed our pass mark (0.2 eV and 25%, with differences under 50% off and 85% right in sign). RPBE met it. Trends between faces are barely tested. No measured case had a halogen, a precursor or a large ligand, or was on Mo or a silicide.", "A random 162 steps were searched again on PET-MAD alone, about three times as hard and from another seed. In rev-vdW-DF2 its top was over 0.1 eV lower (about 14% of a typical barrier) in 24, and that much higher in 11. Only 10 of the lower ones were converged saddles that lead to the products, and those were at most 0.5 eV lower.", "As a test of the program alone, VASP made r²SCAN+rVV10 single points on the same structures for 1099 steps of smaller fragments without spin. Its barriers differed from our DFT code's by a mean 0.004 eV (0.6% of their mean size), and by at most 0.03."], "outcome": "The top is a saddle that was converged on DFT's forces, with a negative curvature along its mode. DFT relaxations from its two sides gave the structures before and after it. Those could stop at 0.05 eV/Å, so either may be a shelf and no true minimum.", "top_above_the_reactants_eV": {"rev-vdW-DF2": 0.11, "r²SCAN+rVV10": 0.02, "optB88-vdW": 0.2, "RPBE": 0.13, "range": "0.18 eV, 157% of their mean size (0.18 eV without RPBE)"}, "reaction_energy_eV": {"rev-vdW-DF2": -0.63, "r²SCAN+rVV10": -0.75, "optB88-vdW": -0.53, "RPBE": -0.6, "range": "0.22 eV, 35% of their mean size (0.22 eV without RPBE)", "signs": "agree"}, "rates": {"about": "By transition-state theory, at kT/h over the highest in free energy of the top and the two sides, with no tunnelling, diffusion or count of equivalent paths. Where two fragments meet, a constant is per site, and is to be multiplied by both coverages. The adsorbate's atoms vibrate harmonically on a rigid slab, with imaginary modes and those under 50 cm⁻¹ raised to that, which understates the entropy of what is loosely bound.", "°C": [200, 300, 400], "forward": {"rev-vdW-DF2_zero_point_change_to_the_top_eV": -0.12, "rev-vdW-DF2_prefactor_over_the_top_at_300_°C_per_s": "1.4e+13", "log10_rate_constant_per_s": {"rev-vdW-DF2": [13.0, 13.1, 13.1], "r²SCAN+rVV10": [13.0, 13.1, 13.1], "optB88-vdW": [12.3, 12.5, 12.6], "RPBE": [13.0, 13.0, 13.1], "range": [0.7, 0.6, 0.5], "range_without_RPBE": [0.7, 0.6, 0.5]}}, "backward": {"rev-vdW-DF2_zero_point_change_to_the_top_eV": -0.01, "rev-vdW-DF2_prefactor_over_the_top_at_300_°C_per_s": "8.7e+12", "log10_rate_constant_per_s": {"rev-vdW-DF2": [5.0, 6.4, 7.4], "r²SCAN+rVV10": [3.7, 5.3, 6.5], "optB88-vdW": [5.2, 6.6, 7.6], "RPBE": [5.2, 6.6, 7.6], "range": [1.5, 1.3, 1.1], "range_without_RPBE": [1.5, 1.3, 1.1]}}}, "in_rev-vdW-DF2": {"apart": {"CH3NHCH*": "C to 2 Ru; N to 1 Ru", "CH3NHC*": "C to 3 Ru; N to 1 Ru", "H*": "H to 3 Ru"}, "along_the_path": {"before": {"eV_against_the_top_on_the_structures_mesh": -0.09, "parting_C1–H2_Å": 1.17, "bonded": "C to 3 Ru; H to 1 Ru; N to 1 Ru"}, "top": {"eV_against_the_top_on_the_structures_mesh": 0.0, "parting_C1–H2_Å": 1.46, "bonded": "C to 3 Ru; H to 1 Ru; N to 1 Ru"}, "after": {"eV_against_the_top_on_the_structures_mesh": -0.7, "parting_C1–H2_Å": 3.12, "bonded": "C to 3 Ru; H to 3 Ru; N to 1 Ru"}}, "at_the_top": {"bonds_to_the_slab_Å": {"C1–Ru(s)": [2.01, 2.02, 2.1], "H2–Ru(s)": [1.7], "N3–Ru(s)": [2.25]}, "own_bonds_Å": {"C1–N3": 1.41, "N3–H4": 1.02, "N3–C5": 1.47, "C5–H6": 1.1, "C5–H7": 1.1, "C5–H8": 1.1}, "bader_charge_e": -0.31, "bader_charges_e": {"C1": -0.07, "H2": -0.04, "N3": -1.02, "H4": 0.4, "C5": 0.31, "H6": 0.04, "H7": 0.03, "H8": 0.04}, "work_function_eV": {"clean": 5.3, "with_it": 4.32}, "d_band_centre_of_the_bonded_atoms_when_clean_eV": -1.46, "largest_move_of_a_slab_atom_Å": 0.12, "wavenumbers_cm-1": "708i 108 116 171 263 280 369 500 531 665 769 937 1090 1106 1179 1374 1393 1419 1439 1773 2926 2998 3037 3384", "structure_Å": "C1 0.00 0.00 1.30; H2 -0.13 1.39 1.75; N3 0.89 -0.59 2.22; H4 0.55 -1.48 2.59; C5 1.68 0.19 3.18; H6 2.51 -0.43 3.54; H7 1.06 0.52 4.03; H8 2.09 1.08 2.67; Ru(s) -1.36 -0.85 0.09; Ru(s) 1.48 -0.84 0.06; Ru(s) 0.07 1.60 0.07"}}, "run_times": ["a search for a fragment's poses with the learned potential PET-MAD (72 atoms): 691 s on 16 vCPUs (Intel Xeon).", "a search for a step's saddles with the learned potential PET-MAD (72 atoms): 750 s on 16 vCPUs (AMD EPYC).", "rev-vdW-DF2 search for a saddle and its ends in our DFT code, with the learned potential PET-MAD choosing the steps (72 atoms): 730 s on 16 vCPUs (Intel Xeon).", "rev-vdW-DF2 relaxation of a slab in our DFT code (64 atoms): 29 s on 16 vCPUs (AMD EPYC).", "rev-vdW-DF2 single point on a slab in our DFT code, with a search for lower electronic states, 3 runs (64 to 72 atoms): 18 to 319 s each on 16 vCPUs (AMD EPYC).", "r²SCAN+rVV10 single point on a slab in our DFT code, with a search for lower electronic states, 2 runs (64 to 72 atoms): 115 to 484 s each on 16 vCPUs (AMD EPYC, Intel Xeon).", "optB88-vdW single point on a slab in our DFT code, with a search for lower electronic states, 2 runs (64 to 72 atoms): 35 to 75 s each on 16 vCPUs (AMD EPYC, Intel Xeon).", "RPBE single point on a slab in our DFT code, with a search for lower electronic states, 2 runs (64 to 72 atoms): 31 to 38 s each on 16 vCPUs (AMD EPYC).", "searches for saddles and their ends with a learned potential, and not DFT (72 atoms): 17 s on one shared H100.", "rev-vdW-DF2 force constants of an adsorbate by finite differences in our DFT code, 2 runs (72 atoms): 1,025 to 1,176 s each on 16 vCPUs (Intel Xeon)."]}